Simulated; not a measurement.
{"formula": "Gd(BF4)3", "space_group": "P6_3/m", "property": "refractive index and optical absorption", "method": {"name": "r²SCAN by independent particles, moved to HSE06's gap, without excitons, local fields, phonons or spin–orbit coupling", "program": "dft", "known_error": "We have no test on magnets, and in our tests on 54 other crystals with direct gaps over 1.2 eV, it missed the refractive index measured below the gap by 3% on average."}, "notes": ["In a magnet one shift for all transitions is crude, and those within an ion's own shell, which colour many such crystals, are missing. r²SCAN misplaces the f levels of Gd, so the transitions from or to them are unreliable.", "The onsets rest on HSE06's gap, which is too narrow in such halides, and leave out excitons, which lower a real edge and so take back part of that error. In our tests on five, that gap lay from 1.5 eV under the measured edge of absorption to 0.3 above it.", "The remaining notes are on the crystal's structure and ground state.", "The gap of a halide in r²SCAN is typically 25 to 35% too narrow, by our tests.", "r²SCAN can choose the wrong magnetic order, or give one to a crystal that really has none."], "caution": "The crystal's structure or ground state is in some doubt; see the notes after the results.", "structure": {"cell": {"a": 8.941, "c": 5.665}, "sites": [["Gd", "2c", "1/3", "2/3", 0.25], ["B", "6h", 0.3835, 0.0921, 0.25], ["F", "6h", 0.0307, 0.4722, 0.25], ["F", "6h", 0.2126, 0.0182, 0.25], ["F", "12i", 0.2006, 0.7403, 0.5485]], "relaxed_in": "r²SCAN", "starting_structure": "a guess, made by putting other elements into another crystal's structure, and relaxing or resizing it with learned potentials"}, "values": {"refractive_index_at_long_wavelengths": 1.36, "electronic_permittivity": 1.85, "refractive_index_at_589_nm": 1.36, "refractive_index_at_589_nm_by_polarisation": {"across c": 1.36, "along c": 1.37}, "birefringence_at_long_wavelengths": 0.001, "birefringence_at_589_nm": 0.001, "abbe_number": 160, "onset_of_direct_absorption_at_1_per_μm_eV": 9.0, "onset_above_band_gap_eV": 0.06, "onset_of_direct_absorption_at_10_per_μm_eV": 12.12, "direct_absorption_at_589_nm_per_μm": 0, "efficiency_of_an_ideal_solar_cell_0.5_μm_thick_by_direct_absorption_percent": 0.0}, "ground_state": {"method": "r²SCAN", "program": "dft", "energy_above_hull_meV_per_atom": 0, "magnetic_order": "ferromagnetic", "kind_of_order_is_decided_in_this_method": false}, "notes_on_the_results": {"notes": ["Every transition is moved up by 3.41 eV, which makes the least direct gap 8.96 eV, as in HSE06. The band gap in HSE06 is 8.94 eV, and without a phonon or the flip of a spin nothing is absorbed between the two.", "The transition across r²SCAN's least direct gap, at L, is forbidden or nearly so: its Kane energy 2|p|²/m is under 0.01 eV. No transition at that point up to 3.0 eV higher has a mean Kane energy of 1 eV.", "The polarisations' onsets lie close together: their spread, from where one reaches 1 per μm to where all do, is 0.01 eV.", "Up to 16 eV, the mean ε₂, smoothed by 0.1 eV, has peaks of 0.16 at 10.3 eV, 0.26 at 12.2 eV, 1.4 at 13.4 eV and 1.3 at 14.2 eV.", "The remaining notes are on the crystal's structure and ground state.", "The magnetic order is undecided, since the lowest states are too close to rank with confidence."]}, "run_times": {"this_property": ["HSE06 single point with band energies (32 atoms, 36 k-points, bands at 2 k-points, spin-polarised): 1.9 min on 16 vCPUs (Intel Xeon).", "r²SCAN single point with independent-particle optics (32 atoms, 175 k-points, 236 bands, k·p interpolation between the k-points, spin-polarised): 34 s on 16 vCPUs (AMD EPYC).", "r²SCAN single point with independent-particle optics (32 atoms, 175 k-points, 1 k-point for the optics, 86 empty bands, spin-polarised): 88 s on 16 vCPUs (Intel Xeon).", "Together these used 63 vCPU-minutes."]}}